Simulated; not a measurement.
{"formula": "CaVP4O12", "space_group": "C2/c", "property": "lattice thermal conductivity", "of": {"temperature_K": 300}, "method": {"name": "the phonons' Boltzmann equation with three-phonon, four-phonon and isotope scattering but none by spins, and wave-like tunnelling between branches, on forces from r²SCAN+U", "program": "The DFT code, and phono3py 4.13, with our own scripts for the force constants, the four-phonon rates and the isotopes' scattering", "known_error": "In our test of r²SCAN near 300 K on 44 crystals that are bonded in three dimensions, it lay typically 13% above single crystals' measured values and 50% above polycrystals', and one in ten was off by a factor of 2. None of those was a metal or a magnet, or held hydrogen. Our first tests had four-phonon rates from the quartic constants alone. With this record's method, on r²SCAN's or r²SCAN+rVV10's forces from the DFT code, 68 crystals' conductivities near 300 K lay a median of 12% above their measured values, and missed them by a factor of 1.3 on average. Most of those have no molecular ion."}, "notes": ["The crystal is taken as perfectly ordered, and any mixing of its elements on one kind of site, as in a solid solution, would usually lower the conductivity, and greatly if their masses differ widely.", "The conductivity is a mean over directions, for the perfect lattice as it is at 0 K, whether or not that survives to this temperature.", "The force constants were fitted to the forces in 70 randomly displaced supercells, with Born charges found by perturbation theory with PBEsol+U, on the crystal as relaxed in that, with a U of 2.4 eV on V.", "The forces are those of the ferromagnetic state that was calculated, at 0 K. Heat that the spins carry is left out, and so is their scattering of phonons. That scattering would lower the lattice's part, above all where the spins are disordered. In our test at 300 K, MnF₂, MnO and MnTe, and NiO and Fe₂O₃ with a U, came out at 0.7 to 1.4 times their measured conductivities, but Cr₂O₃ at 3.4 times.", "The strongest bonds set the cubic forces' share, which says little of a loosely held atom.", "The carriers' medians are weighted by the heat that each mode carries, and that of the free path needn't be the product of the other two. These medians follow whichever modes still carry the heat, so more scattering can raise them.", "Branches are counted from the lowest at each wavevector.", "The phonons' mesh has 150 wavevectors, and a listed mode's share of the heat is that of all its equivalent wavevectors together. The modes nearest Γ also stand for the longer waves that the mesh misses, so their shares, and those of the lowest frequencies, depend on the mesh. The four-phonon rates are sampled at random, so the lifetime and share of a mode that is scattered mostly that way can be far off.", "Tunnelling between branches is in the conductivity, and is left out of the shares of the heat and of the medians.", "An element's sites are numbered in the order in which the structure lists them.", "The heat capacity and the diffusivity too are the vibrations' alone.", "Wavevectors q are in the reciprocal axes of the conventional cell.", "The remaining notes are on the crystal's structure and ground state.", "In our tests on oxides, the gap in r²SCAN with a U missed measured ones by 0.5 eV on average, and was about as often too wide as too narrow.", "r²SCAN+U can choose the wrong magnetic order, or give one to a crystal that really has none."], "caution": "The crystal's structure or ground state is in some doubt; see the notes after the results.", "values": {"conductivity_W_per_m_K": 2.0, "conductivity_by_axis_W_per_m_K": {"a": 1.6, "b": 2.3, "c": 1.8}, "principal_conductivities_W_per_m_K": [1.6, 2.0, 2.3], "isotopically_pure_conductivity_W_per_m_K": 2.0, "conductivity_in_100_nm_grains_W_per_m_K": 1.7, "conductivity_by_axis_within_one_100_nm_grain_W_per_m_K": {"a": 1.4, "b": 1.9, "c": 1.6}, "frequency_below_which_heat_is_carried_in_100_nm_grains_cm-1": {"50%": 65, "90%": 242}, "percent_of_heat_by_the_lowest_three_branches_in_100_nm_grains": 51, "lattice_thermal_diffusivity_mm2_per_s": 0.99, "isochoric_heat_capacity_MJ_per_m3_K": 2.0, "heat_carriers": {"median_free_path_nm": 13, "median_speed_km_per_s": 2.4, "median_lifetime_ps": 4.8, "percent_of_heat_capacity_that_carries_half_the_heat": 0.85}, "frequency_below_which_heat_is_carried_cm-1": {"50%": 51, "90%": 221}, "percent_of_heat_by_frequency_cm-1": {"0 to 50": 49, "50 to 100": 23, "100 to 150": 8, "150 to 200": 7, "200 to 250": 5, "250 to 300": 3, "over 300": 5}, "percent_of_heat_by_branch": {"1": 28, "2": 20, "3": 11, "4": 2, "5": 2, "6": 3, "7 to 108": 35}, "modes_that_carry_the_most_heat": [{"branch": 3, "at": "q = (0, 1/5, 0)", "equivalent_wavevectors": 2, "frequency_cm-1": 48, "speed_km_per_s": 5.9, "lifetime_ps": 9.2, "percent_of_heat": 4.2}, {"branch": 1, "at": "q = (1/3, 1/5, 0)", "equivalent_wavevectors": 4, "frequency_cm-1": 41, "speed_km_per_s": 4.2, "lifetime_ps": 9.9, "percent_of_heat": 4.2}, {"branch": 1, "at": "q = (0, 1/5, 1/5)", "equivalent_wavevectors": 4, "frequency_cm-1": 26, "speed_km_per_s": 2.7, "lifetime_ps": 21, "percent_of_heat": 3.4}, {"branch": 1, "at": "q = (0, 0, 1/5)", "equivalent_wavevectors": 2, "frequency_cm-1": 24, "speed_km_per_s": 3.7, "lifetime_ps": 18, "percent_of_heat": 3.0}, {"branch": 1, "at": "q = (1/3, 1/5, −1/5)", "equivalent_wavevectors": 4, "frequency_cm-1": 33, "speed_km_per_s": 2.8, "lifetime_ps": 15, "percent_of_heat": 2.9}, {"branch": 2, "at": "q = (1/3, 0, −1/5)", "equivalent_wavevectors": 2, "frequency_cm-1": 32, "speed_km_per_s": 3.6, "lifetime_ps": 13, "percent_of_heat": 2.8}, {"branch": 2, "at": "q = (0, 1/5, 1/5)", "equivalent_wavevectors": 4, "frequency_cm-1": 32, "speed_km_per_s": 3.4, "lifetime_ps": 10, "percent_of_heat": 2.7}, {"branch": 1, "at": "q = (1/3, 0, 0)", "equivalent_wavevectors": 2, "frequency_cm-1": 24, "speed_km_per_s": 2.5, "lifetime_ps": 26, "percent_of_heat": 2.4}], "heat_capacity_weighted_anharmonic_linewidth_percent_of_frequency": 2.1, "cubic_forces_at_classical_thermal_displacements_percent_of_harmonic": 13, "four_phonon_percent_of_heat_carrying_phonons_scattering": 22, "tunnelling_percent_of_conductivity": 23}, "structure": {"cell": {"a": 12.286, "b": 8.726, "c": 10.083, "beta": 118.83}, "sites": [["Ca", "4e", 0, 0.5491, 0.25], ["V", "4c", 0.25, 0.25, 0], ["P", "8f", 0.0045, 0.2214, 0.4721], ["P", "8f", 0.1908, 0.0034, 0.6947], ["O", "8f", 0.0379, 0.3607, 0.4178], ["O", "8f", 0.0534, 0.2394, 0.9265], ["O", "8f", 0.0841, 0.1164, 0.1703], ["O", "8f", 0.1256, 0.1168, 0.5534], ["O", "8f", 0.2119, 0.4198, 0.8276], ["O", "8f", 0.2311, 0.0834, 0.8393]], "relaxed_in": "r²SCAN+U (U = 1 eV on V)", "starting_structure": "a calculated one from the Materials Project"}, "ground_state": {"method": "r²SCAN+U", "program": "dft", "energy_above_hull_meV_per_atom": 10, "magnetic_order": "ferromagnetic", "kind_of_order_is_decided_in_this_method": false}, "notes_on_the_results": {"notes": ["The isotopes' scattering is by Tamura's formula, with each atom's density of modes from our own sum over 9,259 wavevectors, in place of phono3py's widths.", "The four-phonon rates are our own sum of the golden rule. Beside the quartic constants, their amplitude has the cubic ones in second order, which cancel much of the quartic term where stiff bonds swing.", "Resonances, which the three-phonon rates already count, are subtracted from the four-phonon ones, and a rate that then falls below zero is set to zero.", "The direction of the lowest principal value lies 13° from a.", "The mean conductivity may not be converged, since in the relaxation-time approximation it changes by 11% between a coarser mesh of phonons and this one.", "The conductivity along a may not be converged, since the mesh of phonons has no more wavevectors along a than the coarser one that checks it.", "The value along b is rough, since in the relaxation-time approximation it changes by 23% between a coarser mesh of phonons and this one.", "The conductivity would be 25% higher without four-phonon scattering, and unchanged in the relaxation-time approximation.", "Our own correction for the longest sound waves, which phono3py's mesh samples poorly, gives 12% of the conductivity.", "The grains' walls are taken to scatter every phonon. The conductivity in grains includes 0.44 W/(m K) of tunnelling, which was calculated again with the walls' scattering added to the modes' widths. The values by axis within one grain include tunnelling.", "Tunnelling isn't calculated again for the mean values without four-phonon scattering and with one isotope of each element, but is held at 0.45 W/(m K).", "By the fitted force constants, the lowest optical mode at Γ is 61 cm⁻¹, with 86% of its kinetic energy on O (37% on O4 and 25% on O3); and the lowest mode of the waves that double the cell, at the zone-boundary point q = (1, 0, 0), is 41 cm⁻¹, with 80% of its kinetic energy on O (31% on O4 and 25% on O3). A mode can be low because its atoms are heavy, so these shares needn't show which atom is held most loosely.", "A separate calculation of its harmonic spectrum, by frozen waves, found no imaginary mode at its own wavevectors.", "The remaining notes are on the crystal's structure and ground state.", "The magnetic order is undecided, since the lowest states are too close to rank with confidence.", "The gap depends on the order: in r²SCAN+U and on the same k-points, another state, with opposed spins and no net moment, has a gap that is 0.15 eV wider."]}, "run_times": {"this_property": ["Drawing of randomly displaced supercells: 6 s on 4 vCPUs (AMD EPYC).", "r²SCAN+U single point, 20 runs (spin-polarised): from 26 s (108 atoms, 4 k-points) to 84 s (180 atoms, 4 k-points) on 16 vCPUs, summing to 19 min.", "r²SCAN+U single point, 52 runs (spin-polarised): from 35 s (108 atoms, 2 k-points) to 9.0 min (180 atoms, 2 k-points) on 4 vCPUs, summing to 2.1 h.", "r²SCAN+U single point, 2 runs (180 atoms, spin-polarised): 4 s (2 k-points) and 6 s (6 k-points) on one H100 GPU.", "PBEsol+U single point (36 atoms, 18 k-points, spin-polarised): 30 s on 4 vCPUs (Intel Xeon Platinum 8488C).", "PBEsol+U single point (36 atoms, 84 k-points, spin-polarised): 22 s on 16 vCPUs (AMD EPYC).", "PBEsol+U relaxation (36 atoms, 18 k-points, spin-polarised, 7 steps): 49 s on 4 vCPUs (Intel Xeon 6975P-C).", "PBEsol+U single point with band energies, 2 runs (36 atoms, 84 k-points, spin-polarised): 98 s (bands at 20 k-points) and 2.3 min (bands at 67 k-points) on 4 vCPUs (Intel Xeon 6975P-C).", "PBEsol+U DFPT permittivity and Born charges with their ground state (36 atoms, 36 k-points, further k-points of its own for the field's response, spin-polarised): 1.8 min on 16 vCPUs (AMD EPYC).", "phono3py and our own script, phonon Boltzmann transport with three-phonon scattering and randomly sampled four-phonon processes, after a fit of force constants to given forces (36 atoms, 150 three-phonon q-points): 23 min on 16 vCPUs (AMD EPYC).", "Together these used 21 vCPU-hours and 10 s of an H100."]}}